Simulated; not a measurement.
{"formula": "FrBeCl3", "space_group": "C2/m", "property": "spin–orbit splittings at the band edges", "method": {"name": "r²SCAN with spin–orbit coupling", "program": "dft", "known_error": "In our tests on 11 semiconductors with no atom heavier than tellurium, r²SCAN's split-off energies were typically 5% under the measured ones (in Carrier and Wei, arXiv:cond-mat/0403409), while its gaps are usually too narrow, and its spin splittings have had only one test against measurement (Sakano et al., arXiv:1205.3005)."}, "notes": ["The bands, and so the gap, were made self-consistent with spin–orbit coupling, with no atom moved.", "The crystal has an inversion, which with time reversal keeps every level twofold, so no band's spins are split.", "Coordinates of k are in the reciprocal axes of the conventional cell.", "The remaining notes are on the crystal's structure and ground state.", "Nearly all the compounds of Fr from which the hull is built are copies of like elements' compounds, so a missing competing phase is likelier than usual.", "The gap of a halide in r²SCAN+rVV10 is typically 25 to 35% too narrow, by our tests."], "structure": {"cell": {"a": 11.252, "b": 9.03, "c": 5.643, "beta": 89.04}, "sites": [["Fr", "4i", 0.1767, 0, 0.7074], ["Be", "4g", 0, 0.3466, 0], ["Cl", "4i", 0.3979, 0, 0.1917], ["Cl", "8j", 0.0994, 0.2252, 0.211]], "relaxed_in": "r²SCAN+rVV10", "starting_structure": "a guess, made by putting other elements into another crystal's structure, with its cell estimated from like compounds, by learned potentials and a fit to DFT's volumes"}, "values": {"r²SCAN_gap_without_the_coupling_eV": 6.35, "r²SCAN_gap_with_the_coupling_eV": 6.34, "valence_top_at": "near k = (0, 0.42, 0.5)", "conduction_bottom_at": "Γ", "valence_spin_splitting_meV": 0, "valence_spin_splitting_coefficient_α_eV_Å": 0, "conduction_spin_splitting_meV": 0, "conduction_spin_splitting_coefficient_α_eV_Å": 0}, "ground_state": {"method": "r²SCAN+rVV10", "program": "dft", "energy_above_hull_meV_per_atom": 0, "magnetic_order": "none"}, "notes_on_the_results": {"notes": ["Without the coupling, neither edge is a threefold level that lies clear of the other bands, so no split-off energy is given."]}, "run_times": {"this_property": ["r²SCAN single point, 2 runs (10 atoms): 5 s (30 k-points) and 12 s (128 k-points) on 4 vCPUs (AMD EPYC).", "r²SCAN single point with band energies (10 atoms, 30 k-points, bands at 80 k-points): 14 s on 16 vCPUs (Intel Xeon).", "r²SCAN single point with band energies (10 atoms, 30 k-points, bands at 24 k-points): 23 s on 4 vCPUs (Intel Xeon).", "r²SCAN+SOC single point with band energies (10 atoms, 30 k-points, with a search for the band edges over many further k-points): 2.4 min on 16 vCPUs (Intel Xeon).", "Together these used 44 vCPU-minutes."]}}